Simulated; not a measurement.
{"formula": "Zr6RhN", "space_group": "P-1", "property": "orbital make-up of the electronic states", "method": {"name": "r²SCAN, with Löwdin's projections of the states", "program": "our DFT code", "known_error": "In our tests on 61 crystals, our DFT code and VASP agreed within 0.05 eV on a centre and 1 point on a share nine times in ten, but another choice of orbitals often changes a share by 10 to 60% of itself, and typically moves a centre by 0.1 eV, or by 0.3 for an early metal's d and 0.7 for a metal's p."}, "notes": ["Our DFT code projects the states on free atoms' orbitals, made orthogonal by Löwdin's method, and our own script averages over energy, so counts and shares are approximate.", "A shell's centre is the mean energy of the middle 80% of its filled states, over all its element's atoms, and its marks are the means around their 10% and 90% points. Its count includes its share of the bonds, so a formally empty shell has one too.", "What a shell has below the lowest energy that is counted, as in the 2s bands of N, O and F, is left out, so its count can be short.", "Energies are from the Fermi level, and states are counted down to −12 eV. A shell may have gaps between its marks, so its centre is a mean and needn't be a level. Weight in a distant band can pull a mark far out, and the centre too.", "Densities of states are of both spins, and are converged to about 5%, except beside narrow peaks and in dips. Those at the Fermi level are averaged over about 0.1 eV, so beside a steep edge they take in its tail.", "The rest of the states lies in shells that aren't named, such as most elements' outer s, or in no orbital, as between the atoms. Most metals' empty p shells aren't projected on, so their neighbours' counts and shares take in part of that weight."], "structure": {"cell": {"a": 5.098, "b": 5.726, "c": 5.866, "alpha": 97.5, "beta": 113.49, "gamma": 90.83}, "sites": [["Zr", "2i", 0.1066, 0.6351, 0.2402], ["Zr", "2i", 0.2616, 0.1773, 0.5168], ["Zr", "2i", 0.4359, 0.7095, 0.84], ["Rh", "1a", 0, 0, 0], ["N", "1h", 0.5, 0.5, 0.5]], "relaxed_in": "r²SCAN", "starting_structure": "a calculated one from the Alexandria database"}, "values": {"filled_shells": {"Zr 4d": {"electrons_per_atom": 2.9, "centre_eV": -1.83, "lower_mark_eV": -4.4, "upper_mark_eV": -0.4}, "Rh 4d": {"electrons_per_atom": 8.3, "centre_eV": -3.17, "lower_mark_eV": -3.7, "upper_mark_eV": -2.0}, "N 2p": {"electrons_per_atom": 4.1, "centre_eV": -4.99, "lower_mark_eV": -5.5, "upper_mark_eV": -2.6}}, "states_at_the_fermi_level_per_eV_per_atom": 0.68, "mean_states_per_eV_per_atom_in_ranges_from_the_fermi_level": {"−1.5 to 0 eV": 0.86, "−0.3 to 0 eV": 0.6, "0 to 0.3 eV": 0.85, "0 to 1.5 eV": 0.95}, "shares_at_the_fermi_level_percent": {"Zr 4d": 79, "Rh 4d": 8, "N 2p": 1, "the rest": 13}, "states_at_the_fermi_level_per_eV_per_atom_of_its_element": {"Zr 4d": 0.71, "Rh 4d": 0.42, "N 2p": 0.041}}, "ground_state": {"method": "r²SCAN", "program": "our DFT code", "energy_above_hull_meV_per_atom": 70, "magnetic_order": "none"}, "notes_on_the_results": {"notes": ["Within 1.5 eV of the Fermi level the density of states, per eV and atom and averaged over about 0.1 eV, is highest (1.26) at −1.30 eV. It stays above half of that from −2.33 to −0.33 eV, which reaches beyond those 1.5 eV. Within 1.5 eV of the Fermi level it is lowest (0.60) at −0.20 eV."]}, "run_times": {"this_property": ["Our DFT code, r²SCAN single point with density of states (8 atoms, 392 k-points, 2,184-point k-mesh for the density of states): 54 s on 16 vCPUs (AMD EPYC)."]}}